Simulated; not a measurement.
{"formula": "AgCrF4", "space_group": "P2_1/c", "property": "effective masses", "method": {"name": "r²SCAN+U without spin–orbit coupling or phonons, as the bare bands' conductivity masses, averaged over each edge's carriers at 300 K", "program": "The DFT code and BoltzTraP2 26.3.1"}, "notes": ["A carrier's mass is the harmonic mean over directions.", "The distance to the next band is the least at one k-point, among the states within 0.1 eV of the edge.", "A density-of-states mass is that of one band with both spins which would hold as many carriers.", "The moments are held in their order, which a real crystal may have lost at 300 K. Another order, even of nearly the same energy, can halve or double a heavy mass.", "Values are capped at 50 mₑ. A heavier mass is only rough, and the interpolation's noise can make it far too light.", "These masses can depend strongly on the U, and with the same U two codes differed by a quarter in one of our tests. Real carriers in such a crystal may hop as small polarons, which are left out.", "Coordinates of k are in the reciprocal axes of the conventional cell.", "The remaining notes are on the crystal's structure and ground state.", "In our tests on five chlorides and bromides, the gap in r²SCAN with a U was up to 1.5 eV too narrow. We have tested no fluoride, whose gap may be several eV too narrow.", "r²SCAN+U can choose the wrong magnetic order, or give one to a crystal that really has none."], "caution": "Some of these results are doubtful; see the notes after them.", "structure": {"cell": {"a": 5.975, "b": 4.957, "c": 5.253, "beta": 97.3}, "sites": [["Ag", "2a", 0, 0, 0], ["Cr", "2d", 0.5, 0, 0.5], ["F", "4e", 0.2014, 0.1201, 0.4154], ["F", "4e", 0.4104, 0.8167, 0.7958]], "relaxed_in": "r²SCAN+U (U = 1 eV on Cr)", "starting_structure": "a calculated one, made by putting other elements into a structure from the Materials Project or the Crystallography Open Database and relaxing it with the learned potential PET-OMat"}, "values": {"electron_mass_mₑ": 2.5, "electron_masses_by_direction_mₑ": {"along b": 1.6, "along c": 1.7, "normal to the bc plane": "over 50"}, "electron_density_of_states_mass_mₑ": 2.7, "effective_density_of_conduction_states_at_300_K_per_cm3": 1.1e+20, "conduction_bottom_at": "zone-boundary point k = (0.5, 0, 0)", "distance_to_the_next_conduction_band_of_its_spin_eV": 0.38, "distance_to_the_conduction_bottom_of_the_other_spin_eV": 0.65, "hole_mass_mₑ": 3.4, "hole_masses_by_direction_mₑ": {"at 10° from [101]": 2.0, "along b": 4.4, "at 17° from [10−1]": 6.7}, "hole_density_of_states_mass_mₑ": 2.3, "effective_density_of_valence_states_at_300_K_per_cm3": 8.9e+19, "valence_top_at": "Γ", "distance_to_the_next_valence_band_of_its_spin_eV": 0.43, "distance_to_the_valence_top_of_the_other_spin_eV": 0.24}, "ground_state": {"method": "r²SCAN+U", "program": "dft", "energy_above_hull_meV_per_atom": 13, "magnetic_order": "ferromagnetic", "kind_of_order_is_decided_in_this_method": false}, "notes_on_the_results": {"notes": ["Electrons, whose edge lies at the zone-boundary point k = (0.5, 0, 0): 1.62 mₑ along b, 1.67 along c and 240 normal to the bc plane, with a harmonic mean of 2.46. Their density-of-states mass, that of one band with both spins which would hold as many carriers as all their valleys do, is 2.73 mₑ. At the edge's own wavevector, the next band of its spin lies 0.79 eV higher. Among the states within 0.1 eV of the edge, that vertical distance falls to about 0.38 eV. The other spin's edge lies about 0.65 eV higher.", "The gap of these bands, 1.89 eV, is well under HSE06's, 3.50, but HSE06 can overstate the gaps of such compounds, so either may be the nearer.", "The remaining notes are on the crystal's structure and ground state.", "The crystal's relaxation moved far from the starting structure.", "The magnetic order is undecided, since the lowest states are too close to rank with confidence.", "The gap depends on the order: in r²SCAN+U and on the same k-points, another state, with opposed spins and no net moment, has a gap that is 0.44 eV wider."], "on_the_method": {"known_error": "We have no test on magnets or on bands as narrow as its holes', whose masses depend strongly on the functional and the U, and whose real carriers often hop as small polarons."}}, "run_times": {"this_property": ["r²SCAN+U single point with band energies, 5 runs (12 atoms, 250 k-points, spin-polarised): from 17 s (bands at 102 k-points) to 23 s (bands at 320 k-points) on 16 vCPUs (AMD EPYC), summing to 1.7 min.", "BoltzTraP2, band interpolation and Boltzmann transport (12 atoms, 6 bands, 610 irreducible k-points): 8 s on 4 vCPUs (Intel Xeon).", "Together these used 28 vCPU-minutes."]}}